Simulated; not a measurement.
{"title": "In in place of Ga, by its depth in GaAs(111)B-2×2", "sort": "surface segregation", "process": "epitaxy on GaAs from the vapour, or its doping, pretreatment or contamination", "equation": "In (deep) + Ga (shallow) → In (shallow) + Ga (deep)", "surface": "GaAs(111)B-2×2: one As trimer and one rest atom in each 2×2 unit. It is clean.", "series": [{"series": "surface segregation, as the face changes (dopant: In; its sublattice: cation sites; crystal: GaAs; cover: none)", "what_changes": "the face", "here": "(111)B-2×2"}, {"series": "surface segregation, as the dopant changes (its sublattice: cation sites; crystal: GaAs; face: (111)B-2×2; cover: none)", "what_changes": "the dopant", "here": "In"}], "method": {"slab": "The slab has 10 atomic layers, and was built at the bulk's r²SCAN+rVV10 lattice constants. Its lowest two layers are held, as is the underside's ending of H on three dangling bonds in four and AsH₃ on the fourth. The top's reconstruction and cover were chosen, and weren't tested against others. The dopant was relaxed from the lattice's sites. No other form, such as an interstitial, was searched for. For this record DFT relaxed all but the 45 held atoms of the slab's 150 (Ga₅₉InAs₇₂H₁₈), in a periodic cell of 13.83 by 13.83 Å at 60° (1.66 nm²) that is 32.5 Å high.", "dft": "Plane-wave PAW DFT in our DFT code, with a cutoff of 510 eV (around which the plane waves fade out), a 2×2 mesh of k-points shifted from Γ by 0.5 and 0.5 of a step, Gaussian smearing of 0.02 eV and a dipole correction. Structures were converged on r²SCAN+rVV10's own forces, to 0.03 eV/Å unless a doubt says otherwise, by our optimiser, in which a learned potential only chooses the next point. Each energy is then a single point with a search for lower electronic states, magnetic ones included. The values in HSE06-D3(BJ), rev-vdW-DF2, RPBE and ωB97M-V are such single points on r²SCAN+rVV10's structures, and not those methods' own minima or saddles. RPBE has no dispersion term, so can put a state that dispersion binds, as it does a large adsorbed molecule, far too high.", "search": "Each slab was relaxed by DFT from the built lattice, with no search for rebuilt forms, so a lower form may exist."}, "known_errors": ["This sort of step missed our check against measurements. Against 6 measured segregation enthalpies on Si(001) and Ge(001), r²SCAN+rVV10 was off by 0.29 eV on average (53% of their mean size), and too low in 4. On the same structures the error was 0.30 eV (53%) in HSE06-D3(BJ), 0.26 eV (47%) in rev-vdW-DF2, 0.28 eV (51%) in RPBE. Of 9 differences over 0.3 eV between those cases, r²SCAN+rVV10 had the right sign in 8, and was off by 0.39 eV (72%) on average. The references are all one laboratory's, from growth that may not have reached equilibrium, and no compound was checked.", "On our structures, mostly of non-metals, VASP's single points repeated 133 of r²SCAN+rVV10's barriers to 0.008 eV on average (1% of their mean size), and 159 reaction energies to 0.012 eV (1%). A finer k-mesh moved such values by under 0.01 eV on average (under 1%), and by 0.17 eV at most.", "Segregation energies can depend more on the k-mesh than that average, where the dopant gives a carrier. A dopant can also give its carrier to the surface's own states, and its energy then needn't have levelled off by the deep reference's layer.", "Energies are electronic ones, extrapolated to no smearing, with no zero-point, thermal or entropy terms and no spin–orbit coupling. They hold for this slab and coverage, and the slab's size wasn't varied for this case."], "values": [{"quantity": "segregation energy to the second atomic layer", "definition": "The neutral slab's energy with the In atom there, less that with it in the sixth atomic layer, so it's negative where the shallower site is favoured. There is one In atom to 166 Å² of the face, so neither state is the dilute bulk's. Where a layer has several such sites, the lowest counts.", "eV": {"r²SCAN+rVV10": -0.19, "HSE06-D3(BJ)": -0.18, "rev-vdW-DF2": -0.17, "RPBE": -0.17, "ωB97M-V": -0.19}, "agreement": "The slab's 4 methods with dispersion agree on the sign, and span 0.02 eV, or 11% of r²SCAN+rVV10's value. RPBE, without dispersion, has the same sign as r²SCAN+rVV10."}, {"quantity": "segregation energy to the fourth atomic layer", "definition": "As for the value before, at this site.", "eV": {"r²SCAN+rVV10": -0.07, "HSE06-D3(BJ)": -0.07, "rev-vdW-DF2": -0.07, "RPBE": -0.07, "ωB97M-V": -0.08}, "agreement": "The slab's 4 methods with dispersion agree on the sign, and span 0.01 eV. RPBE, without dispersion, has the same sign as r²SCAN+rVV10."}], "states": {"about": "All of these are r²SCAN+rVV10's, unless a key names another method. An atom's number is its place in the cell, and a bonded neighbour is any atom within about 1.3 times the sum of the covalent radii, which at a saddle can be a mere contact. Bader's charges are left out where their basins were doubtful, and on a slab with covalent bonds between like atoms, where their signs can mislead. Löwdin's are on another scale, and are too positive by the electrons that their orbitals miss, as their mean shows. A slab's gap and edges are those of the whole thin slab at its k-points, surface states and underside included, so they aren't the material's own. Those points omit Γ, so they can overstate even the slab's gap, and serve only to compare states. The dipole is the whole cell's, and is positive where its positive end is on top.", "each": [{"state": "In in the second atomic layer", "formula": "Ga₅₉InAs₇₂H₁₈", "forms_relaxed_by_dft": 2, "bonded_neighbours_Å": {"In19": "As5 2.58, As9 2.65, As7 2.65, As31 2.66"}, "loewdin_charges_e": {"In19": 0.26, "mean of all atoms": 0.03}, "gap_eV": {"r²SCAN+rVV10": 1.7, "HSE06-D3(BJ)": 2.08}, "band_edges_from_the_vacuum_eV": {"r²SCAN+rVV10": {"highest_filled": -5.23, "lowest_empty": -3.53}, "HSE06-D3(BJ)": {"highest_filled": -5.4, "lowest_empty": -3.32}}, "dipole_e_Å": -1.55, "positions_Å": "As5 4.51 3.83 23.45; As7 8.25 5.91 22.77; As9 4.46 8.10 22.77; In19 5.65 5.80 22.24; As31 5.76 5.98 19.59"}, {"state": "In in the fourth atomic layer", "formula": "Ga₅₉InAs₇₂H₁₈", "forms_relaxed_by_dft": 2, "bonded_neighbours_Å": {"In45": "As35 2.59, As31 2.59, As33 2.60, As57 2.61"}, "loewdin_charges_e": {"In45": 0.26, "mean of all atoms": 0.03}, "gap_eV": {"r²SCAN+rVV10": 1.68, "HSE06-D3(BJ)": 2.06}, "band_edges_from_the_vacuum_eV": {"r²SCAN+rVV10": {"highest_filled": -5.23, "lowest_empty": -3.55}, "HSE06-D3(BJ)": {"highest_filled": -5.4, "lowest_empty": -3.33}}, "dipole_e_Å": -1.55, "positions_Å": "As31 5.69 5.87 19.72; As33 9.37 7.99 19.71; As35 5.69 10.11 19.72; In45 6.91 7.99 18.86; As57 6.91 7.99 16.25"}, {"state": "In in the sixth atomic layer", "formula": "Ga₅₉InAs₇₂H₁₈", "forms_relaxed_by_dft": 2, "bonded_neighbours_Å": {"In67": "As56 2.59, As53 2.59, As79 2.59, As57 2.59"}, "loewdin_charges_e": {"In67": 0.26, "mean of all atoms": 0.03}, "gap_eV": {"r²SCAN+rVV10": 1.68, "HSE06-D3(BJ)": 2.06}, "band_edges_from_the_vacuum_eV": {"r²SCAN+rVV10": {"highest_filled": -5.22, "lowest_empty": -3.54}, "HSE06-D3(BJ)": {"highest_filled": -5.39, "lowest_empty": -3.33}}, "dipole_e_Å": -1.55, "positions_Å": "As53 6.82 3.88 16.36; As56 10.53 6.01 16.35; As57 6.84 8.10 16.44; In67 8.06 6.00 15.55; As79 8.07 6.00 12.96"}]}, "run_times": ["r²SCAN+rVV10 relaxation in our DFT code, with the learned potential PET-MAD choosing the steps, 6 runs (150 atoms): 267 to 590 s each on 32 vCPUs (Intel Xeon).", "r²SCAN+rVV10 single point in our DFT code, with a search for lower electronic states, 6 runs (150 atoms): 327 to 559 s each on 32 vCPUs (AMD EPYC, AMD EPYC 9755, Intel Xeon).", "rev-vdW-DF2 single point in our DFT code, with a search for lower electronic states, 3 runs (150 atoms): 282 to 473 s each on 32 vCPUs (AMD EPYC 9755, Intel Xeon).", "RPBE single point in our DFT code, with a search for lower electronic states, 3 runs (150 atoms): 301 to 328 s each on 32 vCPUs (AMD EPYC 9755).", "a run of our DFT code that needed more memory, 6 runs (150 atoms): 770 to 3,729 s each on 32 vCPUs (Intel Xeon).", "HSE06-D3(BJ) single point in our DFT code, with a search for lower electronic states, 2 runs (150 atoms): 59 to 60 s each on one H100.", "ωB97M-V single point in our DFT code, with a search for lower electronic states, 3 runs (150 atoms): 191 to 202 s each on one H100.", "HSE06-D3(BJ) single point in our DFT code, with a search for lower electronic states (150 atoms): 1,899 s on 60 vCPUs (AMD EPYC)."]}